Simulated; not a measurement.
{"formula": "CsYBe2F8", "space_group": "R32", "property": "band gap", "method": {"name": "HSE06, without phonons or spin–orbit coupling, but for the values that name the coupling", "program": "dft"}, "notes": ["HSE06's band edges were sought on its k-mesh, at points where the ground state's bands lie at or near their edges, and where its own levels pointed to a narrower gap. So a place that symmetry doesn't fix is usually taken from those bands, and is only rough.", "Coordinates of k are in the reciprocal axes of the conventional cell."], "values": {"band_gap_eV": 8.88, "gap_type": "indirect", "valence_top_at": "near k = (0.23, 0.23, 0)", "conduction_bottom_at": "Γ", "least_direct_gap_eV": 8.93, "least_direct_gap_at": "Γ", "band_gap_with_spin_orbit_eV": 8.83}, "structure": {"cell": {"a": 5.002, "c": 26.777}, "sites": [["Cs", "3a", 0, 0, 0], ["Y", "3b", 0, 0, 0.5], ["Be", "6c", 0, 0, 0.2405], ["F", "6c", 0, 0, 0.2958], ["F", "18f", 0.032, 0.3887, 0.8843]], "relaxed_in": "r²SCAN", "starting_structure": "a calculated one from the Alexandria database"}, "ground_state": {"method": "r²SCAN", "program": "dft", "energy_above_hull_meV_per_atom": 55, "band_gap_eV": 7.52, "magnetic_order": "none"}, "notes_on_the_results": {"notes": ["The gap with spin–orbit coupling is HSE06's, less the 0.05 eV that the coupling takes from the gap in r²SCAN on this structure."], "on_the_method": {"known_error": "In our tests on 19 halides to which it gave over 6 eV, HSE06 was 2 eV narrower than the measured gap on average."}}, "run_times": {"this_property": ["HSE06 single point with band energies (12 atoms, 32 k-points, bands at 2 k-points): 11 s on 16 vCPUs (AMD EPYC).", "r²SCAN+SOC single point with band energies (12 atoms, 49 k-points, with a search for the band edges over many further k-points): 13 s on 16 vCPUs (AMD EPYC).", "Together these used 6.4 vCPU-minutes.", "Of these, the runs added for a study of the band edges with spin–orbit coupling (methods run: r²SCAN+SOC) used 3.5 vCPU-minutes.", "A calculation may also rest on runs that weren't added for it."]}}